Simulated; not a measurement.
{"step": "Ir(EtCp)* + H* → Ir* + EtCpH*", "abbreviations": {"EtCpH": "1-ethylcyclopentadiene, C7H10", "EtCp": "ethylcyclopentadienyl, C7H9"}, "face": "Ir(111)", "about": "Part of a network of reactions for the thermal atomic layer deposition of Ir on itself. The slab was cut from the crystal at rev-vdW-DF2's lattice (a = 3.859 Å), and is 11.1 Å thick, with its lowest 67% of atoms held. In rev-vdW-DF2's tests of this slab with Cl, CO and an adatom, a finer k-mesh than the energies' moved an energy of adsorption by up to 0.02 eV (1.0%), a wider cell (where the site was the same) by 0.05 eV (2.3%), and more held layers by 0.06 eV (2.9%), where the percentages are of those energies' mean size.", "method": "Plane-wave PAW DFT in our DFT code. rev-vdW-DF2 made the structures and vibrations, from starts that learned potentials proposed, and r²SCAN+rVV10, optB88-vdW and RPBE are single points on those structures. optB88-vdW is close kin to rev-vdW-DF2, so their agreement shows little, and RPBE has no dispersion, so it binds large fragments too weakly. A star marks what is adsorbed. Each fragment is alone in its cell on a clean face, where a film that grows is crowded and rough. Energies are electronic, with no zero-point energy unless they say so. The slab is Ir96, with its lowest 64 atoms held, in a cell of 1.03 nm² by 30 Å, with a dipole correction. Its k-mesh is 2×2 shifted for structures and 3×3 shifted for energies, which are extrapolated from a Gaussian smearing of 0.2 eV. Each energy had a search for lower electronic states. rev-vdW-DF2's also tested for a magnet, and the other methods have spin only where it found one. Wavenumbers are with the slab held still, so by the reduced mass the stretch of a bond to one of its atoms is too low, by up to about half where that atom is much the lighter. Reactants and products are each at their lowest found, and apart, from runs that aren't among those timed here. Atoms count as bonded within 1.22 times the sum of their covalent radii plus 0.1 Å, and hollows of different stacking aren't told apart.", "search": "The learned potential PET-MAD began 64 scans, and refined the lowest. Another learned potential climbed from 32 copies of the lowest tops. DFT tried 4 of the lowest paths, and a lower one may exist. Moves between sites and conformers are taken to be faster than the step. One calculator jumped between all these structures, which is the likely cause of any warning on its trajectory's energy.", "known_errors": ["Against 15 barriers of small molecules on Ru, Rh, Ir and NiAl, derived from measurements (three are those of functionals that match molecular beams, one of them RPBE), the mean absolute error was 0.41 eV (46% of the mean size) in rev-vdW-DF2, 0.50 (55%) in r²SCAN+rVV10, 0.35 (39%) in optB88-vdW and 0.16 (18%) in RPBE. On average rev-vdW-DF2 put the 7 from the gas 0.56 eV (77%) too low, the 5 splittings on the surface 0.29 eV (31%) too low and the 3 recombinations 0.28 eV (22%) too high. In rev-vdW-DF2, 29 differences between them of over 0.2 eV (0.87 on average) were 58% off, and 86% had the right sign. So rev-vdW-DF2 missed our pass mark (0.2 eV and 25%, with differences under 50% off and 85% right in sign). RPBE met it. Trends between faces are barely tested. No measured case had a halogen, a precursor or a large ligand, or was on Mo or a silicide.", "In all 26 whole reactions that were checked against tabulated enthalpies (of metal halides, carbonyls and RuO₄), all four methods put the way from the gaseous precursor to the film too far uphill, by a mean 1.6 to 1.9 eV a molecule (47% to 57% of the mean size). Their spread doesn't show this error, and how it's shared among the steps is unknown.", "A random 162 steps were searched again on PET-MAD alone, about three times as hard and from another seed. In rev-vdW-DF2 its top was over 0.1 eV lower (about 14% of a typical barrier) in 24, and that much higher in 11. Only 10 of the lower ones were converged saddles that lead to the products, and those were at most 0.5 eV lower.", "As a test of the program alone, VASP made r²SCAN+rVV10 single points on the same structures for 1099 steps of smaller fragments without spin. Its barriers differed from our DFT code's by a mean 0.004 eV (0.6% of their mean size), and by at most 0.03."], "outcome": "On the lowest proposed path DFT couldn't converge this step's saddle, so the barrier is only an estimate, which may be too high or too low. The top is no stationary point: DFT relaxed it with its reacting coordinates held where PET-MAD's path was highest, and with springs on any other bond within the adsorbate that was about to part. ", "reaction_energy_eV": {"rev-vdW-DF2": 1.07, "r²SCAN+rVV10": 1.17, "optB88-vdW": 1.1, "RPBE": 1.79, "range": "0.72 eV, 56% of their mean size (0.10 eV without RPBE)", "signs": "agree"}, "in_rev-vdW-DF2": {"apart": {"Ir(EtCp)*": "Ir to 3 Ir", "H*": "H to 1 Ir", "Ir*": "Ir to 3 Ir", "EtCpH*": "C to 1 Ir (×4)"}, "at_the_top": {"bonds_to_the_slab_Å": {"Ir1–Ir(s)": [2.4, 2.59, 2.81], "C9–Ir(s)": [2.21], "C12–Ir(s)": [2.19]}, "own_bonds_Å": {"C2–C6": 1.53, "C6–C9": 1.52, "C9–C10": 1.53, "C10–C12": 1.53, "Ir1–C14": 2.12, "C12–C14": 1.53, "Ir1–C16": 2.04, "C9–C16": 1.53, "C14–C16": 1.45}, "bader_charge_e": -0.08, "bader_charges_e": {"Ir1": 0.13, "C2": 0.02, "C6": 0.04, "C9": -0.07, "C10": 0.03, "C12": -0.09, "C14": -0.1, "C16": -0.11}, "work_function_eV": {"clean": 5.75, "with_it": 4.47}, "d_band_centre_of_the_bonded_atoms_when_clean_eV": -2.13, "largest_move_of_a_slab_atom_Å": 0.17, "wavenumbers_cm-1": "49 69 82 111 156 166 183 216 234 264 342 359 370 481 532 570 619 704 744 768 789 834 878 900 916 937 957 1003 1018 1024 1034 1107 1132 1171 1203 1242 1257 1283 1290 1334 1352 1398 1439 1447 2566 2704 2845 2909 2939 2945 2978 2994 3003 3014"}}, "run_times": ["a search for a fragment's poses with the learned potential PET-MAD (113 atoms): 381 s on 16 vCPUs (AMD EPYC).", "a search for a step's saddles with the learned potential PET-MAD (114 atoms): 4,337 s on 16 vCPUs (AMD EPYC).", "rev-vdW-DF2 search for a saddle and its ends in our DFT code, with the learned potential PET-MAD choosing the steps (114 atoms): 7,222 s on 16 vCPUs (AMD EPYC).", "rev-vdW-DF2 relaxation of a slab in our DFT code (96 atoms): 58 s on 16 vCPUs (AMD EPYC).", "rev-vdW-DF2 single point on a slab in our DFT code, with a search for lower electronic states, 3 runs (96 to 114 atoms): 37 to 759 s each on 16 vCPUs (AMD EPYC).", "r²SCAN+rVV10 single point on a slab in our DFT code, with a search for lower electronic states, 2 runs (96 to 114 atoms): 236 to 276 s each on 16 vCPUs (AMD EPYC).", "optB88-vdW single point on a slab in our DFT code, with a search for lower electronic states, 2 runs (96 to 114 atoms): 70 to 84 s each on 16 vCPUs (AMD EPYC).", "RPBE single point on a slab in our DFT code, with a search for lower electronic states, 2 runs (96 to 114 atoms): 52 to 58 s each on 16 vCPUs (AMD EPYC).", "searches for saddles and their ends with a learned potential, and not DFT (114 atoms): 24 s on one shared H100.", "rev-vdW-DF2 force constants of an adsorbate by finite differences in our DFT code, 3 runs (114 atoms): 838 to 1,241 s each on 16 vCPUs (AMD EPYC)."]}